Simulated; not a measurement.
{"step": "Rh(acac)(CO)2* + O* → Rh(acac)(CO)* + CO2*", "covered_by": "O*, 12 in the cell, or 7.6 a nm²", "abbreviations": {"acac": "acetylacetonate, C5H7O2"}, "face": "Rh(111)", "about": "Part of a network of reactions for the thermal atomic layer deposition of Rh on itself. The slab was cut from the crystal at rev-vdW-DF2's lattice (a = 3.811 Å), and is 6.6 Å thick, with its lowest 50% of atoms held. In rev-vdW-DF2's tests of this slab with Cl, CO and an adatom, a finer k-mesh than the energies' moved an energy of adsorption by up to 0.01 eV (0.6%), a wider cell (where the site was the same) by 0.04 eV (2.1%), and more held layers by 0.06 eV (3.0%), where the percentages are of those energies' mean size. The clean slab has no moment in rev-vdW-DF2, but r²SCAN+rVV10 has a magnetic state that is 3 meV an atom lower, which isn't used.", "method": "Plane-wave PAW DFT in our DFT code. rev-vdW-DF2 made the structures and vibrations, from starts that learned potentials proposed, and r²SCAN+rVV10, optB88-vdW and RPBE are single points on those structures. optB88-vdW is close kin to rev-vdW-DF2, so their agreement shows little. RPBE has no dispersion, so it binds large fragments too weakly, to the slab and to each other. A star marks what is adsorbed. Energies are electronic, with no zero-point energy unless they say so. PET-MAD ran with D3 dispersion. The slab is Rh100, with its lowest 50 atoms held, in a cell of 1.57 nm² by 25 Å, with a dipole correction. Its k-mesh is 2×2 shifted for structures and 3×3 for energies, which are extrapolated from a Gaussian smearing of 0.2 eV. Each energy had a search for lower electronic states. rev-vdW-DF2's also tested for a magnet, and the other methods have spin only where it found one. In a bond or a structure the slab's atoms are marked (s) and the layer's (l), and z is from the slab's highest atom under the layer alone. Atoms count as bonded within 1.22 times the sum of their covalent radii plus 0.1 Å, and hollows of different stacking aren't told apart. Wavenumbers are with the slab held still, so by the reduced mass the stretch of a bond to one of its atoms is too low, by up to about half where that atom is much the lighter. The layer is held still too, so the stretch of a heavy atom's bond to one of its light atoms can be several times too low. The layer's copies are spectators, and whatever the equation names is added to them. Every structure has that same count, which stay whole on the slab but are arranged anew, and its energy is taken against the layer alone, as its own search arranged it, which needn't be the lowest way. What is added can squeeze the spectators into the rest of a small cell, which can cost more than on a wide face at this coverage. Only a metal atom that is added, bare or in a complex, may bond to spectators, and not if one of its ligands is their like. Any other bond to one counts as another species, and so as another step. Whether such a layer would form, or last at a process's temperature, isn't tested here. Each reactant and product is at its lowest found, in a cell of its own with the whole layer. But Rh(acac)(CO)2* was sought by landing the free molecule, so a lower form may lie behind a barrier. A path may pass through such a form, and the values still count from the given one.", "the_layer_alone_in_rev-vdW-DF2": {"copies_by_their_bonds": {"O to 3 Rh": 12}}, "search": "The learned potential PET-MAD began 18 scans and 40 guesses with the bonds half made, tried tops in 128 further arrangements of the spectators, and refined the lowest. DFT tried 3 of its lowest paths, and a lower one may exist. Moves between sites, of the spectators too, are taken to be faster than the step.", "known_errors": ["Against 15 barriers of small molecules on Ru, Rh, Ir and NiAl, derived from measurements (three are those of functionals that match molecular beams, one of them RPBE), the mean absolute error was 0.41 eV (46% of the mean size) in rev-vdW-DF2, 0.50 (55%) in r²SCAN+rVV10, 0.35 (39%) in optB88-vdW and 0.16 (18%) in RPBE. On average rev-vdW-DF2 put the 7 from the gas 0.56 eV (77%) too low, the 5 splittings on the surface 0.29 eV (31%) too low and the 3 recombinations 0.28 eV (22%) too high. In rev-vdW-DF2, 29 differences between them of over 0.2 eV (0.87 on average) were 58% off, and 86% had the right sign. So rev-vdW-DF2 missed our pass mark (0.2 eV and 25%, with differences under 50% off and 85% right in sign). RPBE met it. Trends between faces are barely tested. No measured case had a halogen, a precursor or a large ligand, or was on Mo or a silicide.", "In all 26 whole reactions that were checked against tabulated enthalpies (of metal halides, carbonyls and RuO₄), all four methods put the way from the gaseous precursor to the film too far uphill, by a mean 1.6 to 1.9 eV a molecule (47% to 57% of the mean size). Their spread doesn't show this error, and how it's shared among the steps is unknown.", "That check is of clean faces. Among spectators only two values were checked, water's binding among O on Ru and CO's barrier to burning among O on Rh (with 0.44 of a layer, against the measured 0.5), and the mean absolute error was 0.18 eV (20% of the mean size) in rev-vdW-DF2, 0.33 (37%) in r²SCAN+rVV10, 0.18 (21%) in optB88-vdW and 0.27 (30%) in RPBE. These are too few for a pass.", "A lower arrangement may exist. A fragment that is no step's reactant has seldom had such a start.", "Of 161 random states and tops on covered faces, a search twice as long from another seed found one lower by over 0.1 eV for 29 (18%), by 1.12 eV at most, and only a higher one for 25. It found one for 1 of the 2 that had none.", "In 14 random cases with no spin in the narrower cells, VASP's r²SCAN+rVV10 gave the saddles' heights over their two ends within 0.008 eV of this program's on average (1.0% of their mean size), and 0.04 eV at worst."], "outcome": "The top is a saddle that was converged on DFT's forces, with a negative curvature along its mode. DFT relaxations from its two sides gave the structures before and after it. Those could stop at 0.05 eV/Å, so either may be a shelf and no true minimum. It's the highest point of a path of several stages, not all of which DFT followed.", "top_above_the_reactants_eV": {"covered": {"rev-vdW-DF2": 0.93, "r²SCAN+rVV10": 0.81, "optB88-vdW": 0.92, "RPBE": 1.13, "range": "0.32 eV, 34% of their mean size (0.12 eV without RPBE)"}, "clean": {"rev-vdW-DF2": 1.23, "r²SCAN+rVV10": 1.29, "optB88-vdW": 1.23, "RPBE": 1.32}}, "rates": {"about": "By transition-state theory, at kT/h over the highest in free energy of the top and the two sides, with no tunnelling, diffusion or count of equivalent paths. Where two fragments meet, a constant is per site, and is to be multiplied by both coverages. The adsorbate's atoms vibrate harmonically on a rigid slab, with imaginary modes and those under 50 cm⁻¹ raised to that, which understates the entropy of what is loosely bound. They leave out the layer's own vibrations and the entropy of its arrangements. The products apart have no energy here, so no rise to them is counted.", "°C": [200, 300, 400], "forward": {"rev-vdW-DF2_zero_point_change_to_the_top_eV": -0.04, "rev-vdW-DF2_prefactor_over_the_top_at_300_°C_per_s": "1.6e+13", "log10_rate_constant_per_s": {"rev-vdW-DF2": [3.6, 5.4, 6.6], "r²SCAN+rVV10": [5.0, 6.4, 7.5], "optB88-vdW": [3.8, 5.4, 6.6], "RPBE": [1.6, 3.6, 5.1], "range": [3.4, 2.8, 2.4], "range_without_RPBE": [1.4, 1.0, 0.9]}}}, "in_rev-vdW-DF2": {"apart": {"Rh(acac)(CO)2*": "Rh to 3 Rh; C to 1 Rh (×3)", "O*": "O to 3 Rh"}, "along_the_path": {"before": {"eV_against_the_top_on_the_structures_mesh": -0.51, "parting_Rh1–C18_Å": 1.86, "forming_C18–O20_Å": 2.61, "bonded": "Rh to 2 Rh; C to 1 Rh (×3); O to 1 Rh; O to 3 Rh"}, "top": {"eV_against_the_top_on_the_structures_mesh": 0.0, "parting_Rh1–C18_Å": 1.96, "forming_C18–O20_Å": 1.68, "bonded": "Rh to 2 Rh; O to 1 Rh; C to 1 Rh (×2); O to 3 Rh"}, "after": {"eV_against_the_top_on_the_structures_mesh": -0.81, "parting_Rh1–C18_Å": 2.0, "forming_C18–O20_Å": 1.26, "bonded": "Rh to 3 Rh; C to 1 Rh (×2); O to 1 Rh"}}, "at_the_top": {"bonds_to_the_slab_Å": {"Rh1–Rh(s)": [2.56, 2.73], "O7–Rh(s)": [2.35], "C8–Rh(s)": [2.24], "C16–Rh(s)": [1.95], "O20–Rh(s)": [2.06, 2.07, 2.18]}, "own_bonds_Å": {"C2–C6": 1.5, "Rh1–O7": 2.14, "C6–O7": 1.29, "C6–C8": 1.45, "C8–C10": 1.46, "C10–C11": 1.5, "Rh1–O15": 2.05, "C10–O15": 1.26, "Rh1–C16": 2.05, "C16–O17": 1.17, "Rh1–C18": 1.96, "C18–O19": 1.17, "C18–O20": 1.68}, "bader_charge_e": -0.52, "bader_charges_e": {"Rh1": 0.67, "C2": -0.01, "C6": 0.72, "O7": -1.08, "C8": -0.12, "C10": 0.81, "C11": 0.01, "O15": -1.06, "C16": 0.86, "O17": -1.05, "C18": 1.14, "O19": -1.08, "O20": -0.78}, "work_function_eV": {"the_layer_alone": 6.37, "with_it": 5.57}, "wavenumbers_cm-1": "397i 44 59 65 83 95 107 115 139 148 170 174 199 208 215 228 239 267 290 327 360 381 391 391 425 437 446 495 534 578 604 630 661 856 895 937 962 986 997 1006 1170 1204 1329 1339 1345 1389 1405 1414 1421 1427 1499 1838 1858 2906 2939 2978 3016 3042 3048 3067", "to_the_nearest_spectators_Å": ["H9–O(l) 2.30", "H13–O(l) 2.36", "H5–O(l) 2.49"], "structure_Å": "Rh1 0.00 0.00 2.14; C2 -4.04 -1.54 2.84; H3 -3.99 -1.47 3.95; H4 -5.04 -1.20 2.55; H5 -3.87 -2.59 2.57; C6 -2.95 -0.64 2.32; O7 -1.78 -1.17 2.16; C8 -3.20 0.78 2.23; H9 -4.24 1.05 2.43; C10 -2.28 1.72 2.84; C11 -2.83 2.99 3.41; H12 -3.04 2.81 4.48; H13 -3.77 3.29 2.93; H14 -2.08 3.79 3.35; O15 -1.05 1.51 3.06; C16 1.01 -1.77 1.99; O17 1.38 -2.46 2.86; C18 1.63 1.02 2.50; O19 2.40 1.08 3.38; O20 1.95 2.14 1.29; Rh(s) 0.85 -1.54 0.06; Rh(s) -0.53 0.78 -0.24; Rh(s) -1.87 -1.49 -0.16; Rh(s) -3.17 0.81 -0.02; Rh(s) 3.49 3.11 0.07; Rh(s) 0.75 3.12 -0.08; Rh(s) 2.15 0.75 -0.22; O(l) -5.73 2.28 1.18; O(l) -4.47 4.67 1.13; O(l) -4.55 -4.51 1.14"}}, "notes": ["Some of the clean face's values are from a cell of another width."], "doubts": ["Some of these results are doubtful; see the notes after them."], "notes_on_the_results": {"doubts": ["Past the top the new bond has formed, but the products are still joined. DFT didn't follow the rest of the way, so the barrier may be too low.", "On the clean face, past the top the new bond has formed, but the products are still joined. DFT didn't follow the rest of the way, so the barrier may be too low."]}, "run_times": ["a search for a fragment's layers with the learned potential PET-MAD (133 atoms): 1,316 s on 16 vCPUs (AMD EPYC).", "anneals by molecular dynamics, and relaxations with a learned potential, and not DFT (112 atoms): 91 s on one shared H100.", "relaxations with a learned potential, and not DFT (112 atoms): 1 s on one shared H100.", "rev-vdW-DF2 relaxation of a slab in our DFT code, 5 runs (112 atoms): 83 to 174 s each on 16 vCPUs (AMD EPYC).", "rev-vdW-DF2 single point on a slab in our DFT code, with a search for lower electronic states, 4 runs (112 to 132 atoms): 50 to 1,652 s each on 16 vCPUs (AMD EPYC).", "a search for a fragment's poses with the learned potential PET-MAD (119 atoms): 940 s on 16 vCPUs (AMD EPYC).", "a search for a step's saddles with the learned potential PET-MAD, 2 runs (120 to 132 atoms): 4,393 to 4,645 s each on 16 vCPUs (AMD EPYC).", "a search for a fragment's poses among spectators with the learned potential PET-MAD (131 atoms): 1,305 s on 16 vCPUs (AMD EPYC).", "rev-vdW-DF2 search for a saddle and its ends in our DFT code, with the learned potential PET-MAD choosing the steps (132 atoms): 3,891 s on 16 vCPUs (AMD EPYC).", "r²SCAN+rVV10 single point on a slab in our DFT code, with a search for lower electronic states, 2 runs (112 to 132 atoms): 305 to 521 s each on 16 vCPUs (AMD EPYC).", "optB88-vdW single point on a slab in our DFT code, with a search for lower electronic states, 2 runs (112 to 132 atoms): 109 to 145 s each on 16 vCPUs (AMD EPYC).", "RPBE single point on a slab in our DFT code, with a search for lower electronic states, 2 runs (112 to 132 atoms): 99 to 141 s each on 16 vCPUs (AMD EPYC).", "rev-vdW-DF2 force constants of an adsorbate by finite differences in our DFT code, 4 runs (132 atoms): 1,431 to 1,968 s each on 16 vCPUs (AMD EPYC)."]}